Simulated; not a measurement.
{"formula": "YIr", "space_group": "Pm-3m", "property": "thermal expansion", "method": {"name": "the quasi-harmonic approximation to first order (Grüneisen's relation), by finite displacements in r²SCAN", "program": "The DFT code for the forces and stresses, with our own scripts for the phonons and their sums", "known_error": "In our test of r²SCAN on 24 metals, mostly elements, the mean coefficient near 300 K was typically 10% from the measured one, and nine in ten were within 27%."}, "notes": ["The phonons are frozen waves at 4 special wavevectors, in supercells of up to 16 atoms, with the crystal pulled and pushed by up to 0.8%.", "The modes and the stiffness are kept as at 0 K, so above 300 K a real crystal's coefficient usually rises further than these do.", "The full quasi-harmonic approximation, which lets the crystal soften as it swells and here, as a simplification, takes each frequency as a straight line in the strain, is no surer than the first order.", "In our test, a finer set of wavevectors typically moved the Grüneisen parameter of a group of modes by under 0.1, but by up to 0.4, and its mean frequency by up to 6%.", "The listed modes are at the volume of 0 K, and their Grüneisen parameters are for pressure from all sides. A single mode's is less sure than a group's, above all at a low frequency.", "Left out are defects, melting and other changes of phase, and any anharmonicity beyond the modes' shift with strain.", "The spins are held in their order of 0 K at every temperature, so the change of volume as that order is lost, as in Invar, is left out too, as is their heat capacity.", "In our test of r²SCAN on magnetic metals, the mean coefficient was 1% too high for Fe, 18% too high for Co, 19% too low for Ni (against values from memory), and 2.4 times the measured one for Cr, which is near its Néel point.", "A mean coefficient is over the directions, and at one temperature unless a range is named. The bulk moduli are Reuss's bound. Those at 0 and 300 K are the static lattice's at those temperatures' volumes, so they have only the softening that comes from swelling. The modes are grouped by frequency, and their Grüneisen parameters are weighted by heat capacity. Those, the thermal pressures and any compliances are at the volume of 0 K with zero-point motion, and the mean coefficient is the thermal pressure over three times the modulus there.", "Wavevectors q are in the reciprocal axes of the conventional cell.", "The values leave out spin–orbit coupling."], "caution": "The crystal's structure or ground state is in some doubt; see the notes after the results.", "values": {"mean_linear_expansion_at_300_K_1e-6_per_K": 7.8, "mean_linear_expansion_by_temperature_1e-6_per_K": {"100 K": 6.1, "200 K": 7.5, "300 K": 7.8, "400 K": 7.9, "500 K": 8.0, "700 K": 7.9, "1000 K": 7.9, "1300 K": 7.8}, "mean_linear_expansion_from_300_to_1000_K_1e-6_per_K": 7.9, "fully_quasi_harmonic_expansion_at_300_K_1e-6_per_K": 8.1, "electrons_part_of_expansion_1e-6_per_K": -0.1, "mean_gruneisen_parameter_at_300_K": 1.59, "mean_frequency_by_half_of_the_modes_cm-1": {"lower": 84, "upper": 170}, "gruneisen_parameter_by_half_of_the_modes": {"lower": 1.5, "upper": 1.8}, "part_of_mean_expansion_by_half_of_the_modes_1e-6_per_K": {"lower": 3.7, "upper": 4.2}, "thermal_pressure_at_300_K_MPa_per_K": 3.2, "zero_point_swelling_percent_of_volume": 0.23, "volume_at_300_K_Å3_per_atom": 20.1, "density_at_300_K_g_per_cm3": 11.61, "static_bulk_modulus_GPa": 138, "bulk_modulus_at_0_K_GPa": 137, "bulk_modulus_at_300_K_GPa": 134, "heat_capacity_at_constant_pressure_at_300_K_J_per_K_mol_atoms": 24.6, "specific_heat_at_300_K_J_per_g_K": 0.175, "electrons_part_of_heat_capacity_J_per_K_mol_atoms": 0.3, "calculated_wavevectors": [{"at": "q = (1/4, 1/8, 0)", "percent_of_zone": 25.0, "modes_as_cm-1_and_gruneisen_parameter": [[50, 0.9], [60, 1.8], [89, 1.8], [136, 2.1], [149, 2.0], [191, 1.33]]}, {"at": "q = (1/2, 1/4, 1/8)", "percent_of_zone": 25.0, "modes_as_cm-1_and_gruneisen_parameter": [[86, 1.4], [86, 1.1], [98, 1.8], [132, 1.9], [166, 1.9], [212, 1.52]]}, {"at": "q = (3/8, 1/4, 0)", "percent_of_zone": 25.0, "modes_as_cm-1_and_gruneisen_parameter": [[70, 1.0], [91, 1.8], [100, 1.6], [122, 2.1], [168, 1.9], [206, 1.4]]}, {"at": "q = (1/2, 3/8, 1/4)", "percent_of_zone": 25.0, "modes_as_cm-1_and_gruneisen_parameter": [[90, 1.5], [91, 1.4], [101, 1.9], [163, 1.6], [191, 1.67], [200, 1.56]]}]}, "measured": ["Measured: volume 19.65 Å³/atom (diffraction)."], "structure": {"cell": {"a": 3.417}, "sites": [["Y", "1a", 0, 0, 0], ["Ir", "1b", 0.5, 0.5, 0.5]], "relaxed_in": "r²SCAN", "starting_structure": "a measured one from the Crystallography Open Database"}, "ground_state": {"method": "r²SCAN", "program": "dft", "energy_above_hull_meV_per_atom": 0, "magnetic_order": "antiferromagnetic", "kind_of_order_is_decided_in_this_method": false}, "notes_on_the_results": {"notes": ["The wavevectors were chosen by the learned potential PET-OMat, which gives 8.4 × 10⁻⁶/K for the mean coefficient at 300 K, on a structure that the potential relaxed and DFT didn't. In our tests such a set typically missed a denser one's mean coefficient by 1%, and one time in ten by 4%.", "No mode at these wavevectors has a negative Grüneisen parameter.", "In DFT the crystal has no imaginary mode at the wavevectors that were calculated for these numbers, near the volume that zero-point motion gives it. The electrons are smeared by 0.25 eV, which can hide an instability that comes from states near the Fermi level. The crystal is stable throughout the zone in the learned potential PET-OMat, on a structure that the potential relaxed and DFT didn't.", "A separate calculation of its harmonic spectrum, by frozen waves, found no imaginary mode at its own wavevectors.", "The remaining notes are on the crystal's structure and ground state.", "The magnetic order is undecided, since the lowest states are too close to rank with confidence. DFT often gives a metal weak moments that the real one lacks, so this one's may not be real.", "In its magnetic order, a distortion strains the crystal by up to 0.9%, which is averaged out in the structure that is given."]}, "run_times": {"this_property": ["The learned potential PET-OMat, relaxation, and quasi-harmonic phonons in supercells (2-atom unit cell): 20 s on 4 vCPUs (Intel Xeon).", "r²SCAN single point, 8 runs (4 atoms, 2,744 k-points, spin-polarised): 46 s to 2.1 min each on 4 vCPUs (Intel Xeon), summing to 12 min.", "r²SCAN single point, 16 runs (16 atoms, spin-polarised): from 28 s (100 k-points) to 2.1 min (96 k-points) on 16 vCPUs, summing to 15 min.", "Together these used 4.8 vCPU-hours."]}}